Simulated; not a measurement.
{"formula": "MoO3Cl", "space_group": "P1", "property": "band gap", "method": {"name": "HSE06, without phonons or spin–orbit coupling, but for the values that name the coupling", "program": "dft", "known_error": "We have no test on such crystals, and in our tests on other compounds of early transition metals HSE06 was usually wider than the measured gap, mostly an edge of absorption, by 0.4 to 1.0 eV."}, "notes": ["Coordinates of k are in the reciprocal axes of the conventional cell."], "caution": "The crystal's structure or ground state is in some doubt; see the notes after the results.", "structure": {"cell": {"a": 3.769, "b": 7.148, "c": 7.5, "alpha": 62.18, "beta": 80.53, "gamma": 90.1}, "sites": [["Mo", "1a", 0, 0, 0], ["Mo", "1a", 0.1839, 0.5734, 0.8486], ["O", "1a", 0.0808, 0.7629, 0.9555], ["O", "1a", 0.1018, 0.2937, 0.89], ["O", "1a", 0.2646, 0.7232, 0.5937], ["O", "1a", 0.5613, 0.0226, 0.9367], ["O", "1a", 0.6208, 0.534, 0.9135], ["O", "1a", 0.9266, 0.9069, 0.2542], ["Cl", "1a", 0.61, 0.441, 0.4385], ["Cl", "1a", 0.7901, 0.2029, 0.3886]], "relaxed_in": "r²SCAN+rVV10", "starting_structure": "a calculated one from the Alexandria database"}, "values": {"band_gap_eV": 1.83, "gap_type": "indirect", "valence_top_at": "zone-boundary point k = (0.5, 0, 0)", "conduction_bottom_at": "zone-boundary point k = (0, 0, 0.5)", "least_direct_gap_eV": 2.08, "least_direct_gap_at": "Γ", "band_gap_with_spin_orbit_eV": 1.83}, "ground_state": {"method": "r²SCAN+rVV10", "program": "dft", "energy_above_hull_meV_per_atom": 86, "band_gap_eV": 1.0, "magnetic_order": "none"}, "notes_on_the_results": {"notes": ["Spin–orbit coupling doesn't change the gap in r²SCAN on this structure, and so is taken not to change HSE06's.", "The remaining notes are on the crystal's structure and ground state.", "The crystal's relaxation moved far from the starting structure."]}, "run_times": {"this_property": ["HSE06 single point (10 atoms, 96 k-points): 15 s on 16 vCPUs (AMD EPYC).", "r²SCAN single point (10 atoms, 54 k-points): 8 s on 4 vCPUs (Intel Xeon).", "r²SCAN single point (10 atoms, 240 k-points): 12 s on 16 vCPUs (Intel Xeon).", "r²SCAN single point with band energies (10 atoms, 54 k-points, bands at 197 k-points): 10 s on 16 vCPUs (Intel Xeon).", "r²SCAN single point with band energies, 2 runs (10 atoms, 54 k-points): 19 s (bands at 37 k-points) and 20 s (bands at 15 k-points) on 4 vCPUs (Intel Xeon).", "r²SCAN+SOC single point with band energies (10 atoms, 54 k-points, with a search for the band edges over many further k-points): 49 s on 16 vCPUs (Intel Xeon).", "Together these used 26 vCPU-minutes.", "Of these, the runs added for a study of the band edges with spin–orbit coupling (methods run: r²SCAN, r²SCAN+SOC) used 22 vCPU-minutes.", "A calculation may also rest on runs that weren't added for it."]}}